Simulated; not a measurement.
{"formula": "KLiBeCl4", "space_group": "P2_1/m", "property": "effective masses", "method": {"name": "r²SCAN without spin–orbit coupling or phonons, as the bare bands' conductivity masses, averaged over each edge's carriers at 300 K", "program": "The DFT code and BoltzTraP2 26.3.1", "known_error": "In our tests against HSE06 with spin–orbit coupling, r²SCAN's mean masses were 8% off for the electrons of 12 semiconductors and 13% off for the holes of nine, which were mostly too light."}, "notes": ["A carrier's mass is the harmonic mean over directions.", "The distance to the next band is the least at one k-point, among the states within 0.1 eV of the edge.", "Values are capped at 50 mₑ. A heavier mass is only rough, and the interpolation's noise can make it far too light.", "The remaining notes are on the crystal's structure and ground state.", "The gap of a halide in r²SCAN is typically 25 to 35% too narrow, by our tests."], "caution": "The crystal's structure or ground state is in some doubt; see the notes after the results.", "values": {"electron_mass_mₑ": 0.47, "electron_masses_by_direction_mₑ": {"at 8° from the normal to the ab plane": 0.45, "along b": 0.47, "at 8° from a": 0.48}, "electron_density_of_states_mass_mₑ": 0.46, "effective_density_of_conduction_states_at_300_K_per_cm3": 7.9e+18, "conduction_bottom_at": "Γ", "distance_to_the_next_conduction_band_eV": 1.19, "hole_mass_mₑ": 2.2, "hole_masses_by_direction_mₑ": {"along b": 0.79, "along a": 15, "normal to the ab plane": "over 50"}, "hole_density_of_states_mass_mₑ": 5.2, "effective_density_of_valence_states_at_300_K_per_cm3": 3e+20, "valence_top_at": "Γ", "distance_to_the_next_valence_band_eV": 0.44}, "structure": {"cell": {"a": 5.848, "b": 6.806, "c": 8.399, "beta": 107.49}, "sites": [["K", "2e", 0.2341, 0.25, 0.4231], ["Li", "2e", 0.3435, 0.25, 0.9902], ["Be", "2e", 0.7071, 0.25, 0.8094], ["Cl", "2e", 0.8358, 0.25, 0.6131], ["Cl", "2e", 0.9578, 0.25, 0.0315], ["Cl", "4f", 0.4791, 0.0146, 0.789]], "relaxed_in": "r²SCAN", "starting_structure": "a calculated one from the Alexandria database"}, "ground_state": {"method": "r²SCAN", "program": "dft", "energy_above_hull_meV_per_atom": 25, "magnetic_order": "none"}, "notes_on_the_results": {"notes": ["Holes, whose edge lies at Γ: 0.79 mₑ along b, 14.9 along a and 240 normal to the ab plane, with a harmonic mean of 2.24. Their density-of-states mass, with all bands and valleys, is 5.22 mₑ. At the edge's own wavevector, the next band lies 0.65 eV lower. Among the states within 0.1 eV of the edge, that vertical distance falls to about 0.44 eV.", "The remaining notes are on the crystal's structure and ground state.", "Another structure of this formula, one from our own calculations in space group Ama2, lies 24 meV per atom below the crystal."]}, "run_times": {"this_property": ["r²SCAN single point with band energies, 5 runs (14 atoms, 30 k-points): from 8 s (bands at 56 k-points) to 33 s (bands at 320 k-points) on 16 vCPUs (Intel Xeon), summing to 90 s.", "BoltzTraP2, band interpolation and Boltzmann transport (14 atoms, 3 bands, 507 irreducible k-points): 5 s on 4 vCPUs (AMD EPYC).", "Together these used 24 vCPU-minutes."]}}